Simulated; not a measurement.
{"formula": "Mn7Sb10O18Br8", "space_group": "P-1", "property": "Mössbauer parameters", "of": {"nucleus": "121Sb"}, "method": {"name": "r²SCAN+rVV10", "program": "dft", "known_error": "In our tests its isomer shifts missed 16 measured ones by 0.5 mm/s on average, and its quadrupole couplings missed 83 measured ones of various elements, three of them Sb's, by 10% in the median."}, "notes": ["The hyperfine field rests on the calculated magnetic order, leaves out its orbital and dipolar parts, and isn't given as a value. At Sb in Pd₂MnSb it was 15% too large (Phys. Rev. C 13, OSTI 7362589).", "The isomer shift is against InSb, from the density at the nucleus by a straight line that is fitted to the measured shifts of 16 sites. In our tests that line put InSb itself at +0.47 mm/s, and not at zero. How well it ranks similar crystals hasn't been tested.", "Spin–orbit coupling is left out, which can move the gradients at and beside Sb. In our tests it moved some heavy elements' by next to nothing, and Bi's in Bi₂Se₃ by over half.", "The gradients are those of the magnetic state, whose order, uneven filling of the orbitals or slight distortion can give a site a gradient or an asymmetry that the structure's symmetry forbids.", "The remaining notes are on the crystal's structure and ground state.", "In our tests on oxides of divalent Mn or Ni, the gap in r²SCAN with a U was mostly too narrow, by up to 1.8 eV.", "r²SCAN+U+rVV10 can choose the wrong magnetic order, or give one to a crystal that really has none."], "values": {"sites": {"Sb1": {"isomer_shift_mm_per_s": -3.83, "quadrupole_coupling_mm_per_s": 16.51, "Vzz_1e21_V_per_m2": -37.7, "asymmetry": 0.4, "Vzz_axis": "at 50° to its shortest bond (to O)", "contact_hyperfine_field_T": null}, "Sb2": {"isomer_shift_mm_per_s": -3.63, "quadrupole_coupling_mm_per_s": 16.85, "Vzz_1e21_V_per_m2": -38.4, "asymmetry": 0.25, "Vzz_axis": "at 47° to its shortest bond (to O)", "contact_hyperfine_field_T": null}, "Sb3": {"isomer_shift_mm_per_s": -4.51, "quadrupole_coupling_mm_per_s": 15.47, "Vzz_1e21_V_per_m2": -35.3, "asymmetry": 0.54, "Vzz_axis": "at 45° to its shortest bond (to O)", "contact_hyperfine_field_T": null}, "Sb4": {"isomer_shift_mm_per_s": -4.48, "quadrupole_coupling_mm_per_s": 16.08, "Vzz_1e21_V_per_m2": -36.7, "asymmetry": 0.22, "Vzz_axis": "at 49° to its shortest bond (to O)", "contact_hyperfine_field_T": null}, "Sb5": {"isomer_shift_mm_per_s": -4.01, "quadrupole_coupling_mm_per_s": 16.66, "Vzz_1e21_V_per_m2": -38.0, "asymmetry": 0.46, "Vzz_axis": "at 53° to its shortest bond (to O)", "contact_hyperfine_field_T": null}}, "mean_isomer_shift_mm_per_s": -4.09}, "structure": {"cell": {"a": 9.927, "b": 10.064, "c": 10.106, "alpha": 74.17, "beta": 66.01, "gamma": 65.28}, "sites": [["Mn", "1a", 0, 0, 0], ["Mn", "2i", 0.0111, 0.65, 0.874], ["Mn", "2i", 0.3454, 0.4611, 0.6022], ["Mn", "2i", 0.3548, 0.7368, 0.7008], ["Sb", "2i", 0.0149, 0.325, 0.7719], ["Sb", "2i", 0.3131, 0.7837, 0.3483], ["Sb", "2i", 0.3255, 0.4341, 0.9668], ["Sb", "2i", 0.3309, 0.1409, 0.864], ["Sb", "2i", 0.3352, 0.086, 0.4765], ["O", "2i", 0.0696, 0.5441, 0.0764], ["O", "2i", 0.0915, 0.1591, 0.9194], ["O", "2i", 0.2289, 0.2774, 0.0164], ["O", "2i", 0.2485, 0.295, 0.7084], ["O", "2i", 0.2586, 0.5628, 0.799], ["O", "2i", 0.3705, 0.9507, 0.3507], ["O", "2i", 0.4042, 0.6574, 0.5005], ["O", "2i", 0.4372, 0.9202, 0.6121], ["O", "2i", 0.4737, 0.2803, 0.8011], ["Br", "2i", 0.0242, 0.6323, 0.6072], ["Br", "2i", 0.0639, 0.9399, 0.7124], ["Br", "2i", 0.2857, 0.7849, 0.9898], ["Br", "2i", 0.3552, 0.4414, 0.3151]], "relaxed_in": "r²SCAN+U+rVV10 (U = 1.7 eV on Mn)", "starting_structure": "a measured one from the Crystallography Open Database"}, "ground_state": {"method": "r²SCAN+U+rVV10", "program": "dft", "energy_above_hull_meV_per_atom": 0, "magnetic_order": "antiferromagnetic"}, "notes_on_the_results": {"notes": ["The parameters are for atoms at rest. Velocities are for the γ ray of 37.13 keV. They are calculated without the U, on the structure and in the magnetic order that r²SCAN+U+rVV10 gave. The coupling is eQVzz, for the ground level's tabulated quadrupole moment Q of −543 mb (Stone, IAEA, INDC(NDS)-0833, 2021). A site's number counts its element's sites in the structure's order.", "At Sb1 the calculation gives a contact hyperfine field of size 1.3 T.", "At Sb2 the calculation gives a contact hyperfine field of size 1.3 T.", "At Sb3 the calculation gives a contact hyperfine field of size 4.2 T.", "At Sb4 the calculation gives a contact hyperfine field of size 0.8 T.", "At Sb5 the calculation gives a contact hyperfine field of size 0.4 T.", "By Löwdin's projections, Sb1's valence shell holds 1.73 s and 1.96 p electrons, of which the p orbital along the axis of Vzz holds 0.86 electrons, and the two across it 0.55 each on average; Sb2's valence shell holds 1.72 s and 1.91 p electrons, of which the p orbital along the axis of Vzz holds 0.86 electrons, and the two across it 0.53 each on average; Sb5's valence shell holds 1.73 s and 1.90 p electrons, of which the p orbital along the axis of Vzz holds 0.85 electrons, and the two across it 0.52 each on average. These counts move charge from anions to cations, so they compare only between sites with like neighbours, and to about 0.03 electron. In our tests such counts followed large changes of a gradient, but not always those of about 10%. In a few test crystals an s electron was worth about −19 mm/s of shift, and a p electron +1."]}, "run_times": {"this_property": ["r²SCAN+rVV10 single point, 2 runs (86 atoms, spin-polarised): 32 s (8 k-points) and 74 s (30 k-points) on 16 vCPUs (AMD EPYC).", "r²SCAN+rVV10 single point with electric field gradients (86 atoms, 30 k-points, spin-polarised): 13 min on 16 vCPUs (AMD EPYC).", "r²SCAN+rVV10 single point (86 atoms, 30 k-points, spin-polarised): 18 min on 16 vCPUs (AMD EPYC).", "Together these used 8.7 vCPU-hours."]}}